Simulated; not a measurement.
{"formula": "Ce2UNpN6", "space_group": "P2_1/c", "property": "orbital make-up of the electronic states", "method": {"name": "r²SCAN, with Löwdin's projections of the states", "program": "our DFT code", "known_error": "In our tests on 61 crystals, our DFT code and VASP agreed within 0.05 eV on a centre and 1 point on a share nine times in ten, but another choice of orbitals often changes a share by 10 to 60% of itself, and typically moves a centre by 0.1 eV, or by 0.3 for an early metal's d and 0.7 for a metal's p."}, "notes": ["Our DFT code projects the states on free atoms' orbitals, made orthogonal by Löwdin's method, and our own script averages over energy, so counts and shares are approximate.", "A shell's centre is the mean energy of the middle 80% of its filled states, over all its element's atoms, and its marks are the means around their 10% and 90% points. Its count includes its share of the bonds, so a formally empty shell has one too.", "What a shell has below the lowest energy that is counted, as in the 2s bands of N, O and F, is left out, so its count can be short.", "Energies are from the Fermi level, and states are counted down to −12 eV. A shell may have gaps between its marks, so its centre is a mean and needn't be a level. Weight in a distant band can pull a mark far out, and the centre too.", "In reality the 5f states of U and Np are much changed by spin–orbit coupling and by correlation, which are left out, so their figures are only a rough guide.", "Densities of states are of both spins, and are converged to about 5%, except beside narrow peaks and in dips. Those at the Fermi level are averaged over about 0.1 eV, so beside a steep edge they take in its tail.", "The rest of the states lies in shells that aren't named, such as most elements' outer s, or in no orbital, as between the atoms. Most metals' empty p shells aren't projected on, so their neighbours' counts and shares take in part of that weight.", "The d shells of Ce, U and Np are wide enough to take in part of the neighbours' states, so their weight in the filled states and at the Fermi level can be too high.", "These states are calculated without spin–orbit coupling, which would split Ce 4f.", "The remaining notes are on the crystal's structure and ground state.", "r²SCAN leaves the 4f electron of trivalent Ce at the Fermi level, which can make an insulator a metal. A partly filled 4f shell has several states in r²SCAN, and a calculation can end in one that is up to 0.1 eV per atom above the lowest.", "A partly filled 5f shell has several states in r²SCAN, and a calculation can end in one that is up to 0.1 eV per atom above the lowest, with another gap and another ranking of the magnetic orders. In our tests, r²SCAN's volumes for metals with moments on uranium, plutonium or americium ran from 6% too small to 15% too large. In our tests against measurement, r²SCAN bound U₂N₃ too strongly, by 0.12 to 0.15 eV per atom, though it had UN's formation energy right.", "The ground state's moments on neptunium are the spins alone, without the orbital moments that spin–orbit coupling brings. The real moments on neptunium, and their order, may be quite different, and in many such metals they vanish.", "DFT can miss strong correlation in the 5f bands of uranium and neptunium, so the real states at the Fermi level may be quite different.", "r²SCAN can give a metal moments that are too large, or that the real one lacks, and can choose the wrong order."], "caution": "The crystal's structure or ground state is in some doubt; see the notes after the results.", "values": {"filled_shells": {"Ce 5d": {"electrons_per_atom": 1.3, "centre_eV": -3.6, "lower_mark_eV": -5.3, "upper_mark_eV": -2.1}, "Ce 4f": {"electrons_per_atom": 1.1, "centre_eV": -0.61, "lower_mark_eV": -3.1, "upper_mark_eV": -0.1}, "U 6d": {"electrons_per_atom": 1.8, "centre_eV": -4.25, "lower_mark_eV": -5.2, "upper_mark_eV": -2.7}, "U 5f": {"electrons_per_atom": 2.6, "centre_eV": -2.74, "lower_mark_eV": -4.1, "upper_mark_eV": -1.1}, "Np 6d": {"electrons_per_atom": 1.8, "centre_eV": -4.23, "lower_mark_eV": -5.2, "upper_mark_eV": -2.7}, "Np 5f": {"electrons_per_atom": 3.7, "centre_eV": -2.36, "lower_mark_eV": -3.9, "upper_mark_eV": -1.3}, "N 2p": {"electrons_per_atom": 3.7, "centre_eV": -3.34, "lower_mark_eV": -4.8, "upper_mark_eV": -1.9}}, "states_at_the_fermi_level_per_eV_per_atom": 0.26, "mean_states_per_eV_per_atom_in_ranges_from_the_fermi_level": {"−1.5 to 0 eV": 0.24, "−0.3 to 0 eV": 0.67, "0 to 0.3 eV": 0.44, "0 to 1.5 eV": 1.76}, "shares_at_the_fermi_level_percent": {"Ce 4f": 58, "U 5f": 26, "Np 5f": 10, "Ce 5d": 3, "N 2p": 1, "U 6d": 1, "the rest": 1}, "states_at_the_fermi_level_per_eV_per_atom_of_its_element": {"Ce 5d": 0.038, "Ce 4f": 0.77, "U 6d": 0.019, "U 5f": 0.67, "Np 6d": 0.012, "Np 5f": 0.25, "N 2p": 0.007}}, "structure": {"cell": {"a": 5.851, "b": 5.992, "c": 10.219, "beta": 124.9}, "sites": [["Ce", "4e", 0.2606, 0.0472, 0.75], ["U", "2a", 0, 0, 0], ["Np", "2d", 0.5, 0, 0.5], ["N", "4e", 0.1451, 0.0349, 0.2514], ["N", "4e", 0.2695, 0.6942, 0.0545], ["N", "4e", 0.3424, 0.1949, 0.055]], "relaxed_in": "r²SCAN", "starting_structure": "a calculated one from the Alexandria database"}, "ground_state": {"method": "r²SCAN", "program": "our DFT code", "energy_above_hull_meV_per_atom": 10, "magnetic_order": "ferromagnetic"}, "notes_on_the_results": {"notes": ["Within 1.5 eV of the Fermi level the density of states, per eV and atom and averaged over about 0.1 eV, is highest (3.39) at the upper end of that range. Unaveraged, it is under 0.002, as in a gap or a very light band, from about −1.17 to −0.28 eV.", "The remaining notes are on the crystal's structure and ground state.", "Spin–orbit coupling takes the ground state's density of states at the Fermi level from 0.26 to 0.51 per eV per atom. So large a change may come from a sharp peak, and is then unreliable."]}, "run_times": {"this_property": ["Our DFT code, r²SCAN single point with density of states (20 atoms, 180 k-points, 968-point k-mesh for the density of states, spin-polarised): 2.3 min on 16 vCPUs (AMD EPYC)."]}}